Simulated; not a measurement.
{"formula": "Ag2Nb4O11", "space_group": "R-3c", "property": "surface energy and band edges", "of": {"face": "(1 0 -1 1)", "terminations": ["Ag, with O at 0.30 Å beneath it as cut", "Nb, with O at 0.10 Å beneath it as cut"]}, "method": {"name": "r²SCAN on a slab", "program": "dft"}, "notes": ["The cut breaks 12.9 Nb–O (1.97 to 2.43 Å) and 9.0 Ag–O (2.54 to 2.84 Å) bonds per nm², for the two new faces together.", "The slab's two sides differ, so its energy and stress are their means, and any pair of numbers is in the order of the terminations.", "The slab is bare and stoichiometric. A learned potential (PET-OMat) chose its cut.", "The remaining notes are on the crystal's structure and ground state.", "A measured crystal that otherwise matches it is reported with a distortion to a lower symmetry, which the calculated one lacks.", "r²SCAN puts Cu's and Ag's filled d levels too high, so such a compound's gap is typically 0.8 to 1.5 eV too narrow, and can close."], "caution": "Some of these results are doubtful; see the notes after them.", "values": {"mean_surface_energy_J_per_m2": null, "ionisation_energy_eV": null, "electron_affinity_eV": null}, "structure": {"cell": {"a": 6.218, "c": 36.953}, "sites": [["Ag", "12c", 0, 0, 0.1702], ["Nb", "6b", 0, 0, 0], ["Nb", "18e", 0.3628, 0, 0.25], ["O", "12c", 0, 0, 0.0933], ["O", "18e", 0.7533, 0, 0.25], ["O", "36f", 0.0354, 0.2773, 0.531]], "relaxed_in": "r²SCAN", "starting_structure": "a calculated one from the Materials Project", "slab": {"atoms": 102, "thickness_A": 16.0, "surface_cell": {"a": 6.22, "b": 12.83, "gamma": 104.0}}}, "ground_state": {"method": "r²SCAN", "program": "dft", "energy_above_hull_meV_per_atom": 8, "magnetic_order": "none"}, "notes_on_the_results": {"notes": ["As cut, the slab has an electric field inside, from a polar cut or from charge that passes between its sides, and it wasn't relaxed. Another termination of this face needn't have one. Such a field tilts a slab's levels, and makes its energy depend on its thickness. So its figures are unreliable, and none is given as a value."], "on_the_method": {"known_error": "None applies, since it gives no value."}}, "run_times": {"this_property": ["The learned potential PET-OMat, first guess at the structure, which DFT may not use (34 atoms): 13 s on 4 vCPUs (AMD EPYC).", "The learned potential PET-OMat, screening and relaxations of candidate slabs, 5 runs: from 2.6 min (at most 128 atoms, 1 face) to 8.4 min (at most 128 atoms, 7 faces) on 16 vCPUs, summing to 25 min.", "r²SCAN single point, 16 runs: from 17 s (68 atoms, 2 k-points, cell with vacuum) to 17 min (136 atoms, 54 k-points, cell with vacuum) on 16 vCPUs, summing to 60 min.", "r²SCAN single point, 3 runs (34 atoms): from 50 s (40 k-points) to 64 s (48 k-points) on 4 vCPUs (Intel Xeon), summing to 2.8 min.", "r²SCAN relaxation in a fixed cell, 4 runs (6 k-points, cell with vacuum): from 53 s (68 atoms, 8 steps) to 6.5 min (170 atoms, 13 steps) on 16 vCPUs (Intel Xeon), summing to 12 min.", "r²SCAN single point with band energies, 2 runs (8 k-points, cell with vacuum): 2.5 min (102 atoms, bands at 17 k-points) and 7.2 min (170 atoms, bands at 14 k-points) on 16 vCPUs (Intel Xeon).", "r²SCAN single point with band energies, 2 runs (34 atoms, bands at 1 k-point): 16 s (25 k-points) and 24 s (32 k-points) on 4 vCPUs (Intel Xeon).", "HSE06 single point with band energies (34 atoms, 32 k-points, bands at 4 k-points): 66 s on 16 vCPUs (AMD EPYC).", "HSE06 single point, 2 runs (2 k-points, cell with vacuum): 77 s (102 atoms) and 1.8 min (68 atoms) on 16 vCPUs.", "Together these used 30 vCPU-hours.", "These runs were for 5 cuts of its faces together."]}}